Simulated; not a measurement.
{"formula": "AgCu2ThCl8", "space_group": "P-1", "property": "band gap", "method": {"name": "HSE06, without phonons or spin–orbit coupling, but for the values that name the coupling", "program": "dft", "known_error": "In our tests on 44 magnetic insulators of 3d metals, HSE06 missed the measured gap, mostly an edge of absorption, by 0.7 eV on average, and was usually too wide."}, "notes": ["Whether the gap is direct is judged in the zone of the magnetic cell, which is twice as large as the crystal's primitive cell and folds its bands.", "That is with the moments along c, and is only an estimate, since a magnet's band edges may be other states in the two methods.", "The remaining notes are on the crystal's structure and ground state.", "r²SCAN binds monovalent Cu in halides too weakly against divalent Cu and the metal, by 0.3 to 0.5 eV for each Cu atom in our tests against measurement. So it makes the real CuCl, CuBr and CuI unstable, and halides with less Cu too stable.", "r²SCAN+rVV10 can choose the wrong magnetic order, or give one to a crystal that really has none."], "caution": "The crystal's structure or ground state is in some doubt; see the notes after the results.", "structure": {"cell": {"a": 6.215, "b": 6.68, "c": 8.033, "alpha": 72.15, "beta": 89.07, "gamma": 72.85}, "sites": [["Ag", "1a", 0, 0, 0], ["Cu", "2i", 0.4274, 0.3738, 0.1645], ["Th", "1b", 0, 0, 0.5], ["Cl", "2i", 0.089, 0.2335, 0.6907], ["Cl", "2i", 0.094, 0.2692, 0.1926], ["Cl", "2i", 0.4333, 0.7416, 0.5497], ["Cl", "2i", 0.43, 0.7295, 0.0653]], "relaxed_in": "r²SCAN+rVV10", "starting_structure": "a calculated one from the Alexandria database"}, "values": {"band_gap_eV": 0.98, "gap_type": "direct", "least_direct_gap_eV": 0.98, "band_gap_with_spin_orbit_eV": 0.98, "sizes_of_the_largest_moments_within_atomic_spheres_μB": {"Cu": 0.35}}, "ground_state": {"method": "r²SCAN+rVV10", "program": "dft", "energy_above_hull_meV_per_atom": 64, "band_gap_eV": 0.43, "band_gap_with_spin_orbit_eV": 0.43, "magnetic_order": "antiferromagnetic"}, "notes_on_the_results": {"notes": ["Spin–orbit coupling doesn't change the gap in r²SCAN+rVV10 on this structure, and so is taken not to change HSE06's.", "The remaining notes are on the crystal's structure and ground state.", "The crystal's relaxation moved far from the starting structure."]}, "run_times": {"this_property": ["HSE06 single point with band energies, 2 runs (24 atoms, 12 k-points, bands at 6 k-points, spin-polarised): 48 to 90 s each on 32 vCPUs.", "PBEsol+U single point, 2 runs (24 atoms, 6 k-points, spin-polarised): 23 to 37 s each on 4 vCPUs (Intel Xeon).", "PBEsol+U search for the lowest filling of the orbitals (24 atoms, 6 k-points, spin-polarised, light settings): 51 s on 4 vCPUs (Intel Xeon).", "Together these used 81 vCPU-minutes."]}}